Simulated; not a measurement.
{"step": "SiBr2I* → SiBrI* + Br*", "face": "hexagonal MoSi₂(10-11)", "about": "Part of a network of reactions for the thermal atomic layer deposition of MoSi2 on itself. The slab was cut from the crystal at rev-vdW-DF2's lattice (a = 4.612, c = 6.600 Å), and is 6.8 Å thick, with its lowest 45% of atoms held and Si outermost. In rev-vdW-DF2 it had the lowest surface energy, by only 0.7%, of 24 endings of 6 low-index faces that aren't polar, each in its smallest cell, at chemical potentials midway between those of the film's equilibria with its two neighbouring solids. In rev-vdW-DF2's tests of this slab with Cl, CO and an adatom, a finer k-mesh than the energies' moved an energy of adsorption by up to 0.02 eV (1.5%), a wider cell (where the site was the same) by 0.02 eV (1.3%), and more held layers by 0.03 eV (2.0%), where the percentages are of those energies' mean size. The solid MoSi2 of a cycle's reactions is the usual form, against which this one's static energy is +0.028 eV an atom in rev-vdW-DF2. The film is taken to be this form of the crystal, though it may grow in another, or be amorphous.", "method": "Plane-wave PAW DFT in our DFT code. rev-vdW-DF2 made the structures and vibrations, from starts that learned potentials proposed, and r²SCAN+rVV10, optB88-vdW and RPBE are single points on those structures. optB88-vdW is close kin to rev-vdW-DF2, so their agreement shows little, and RPBE has no dispersion, so it binds large fragments too weakly. A star marks what is adsorbed. Each fragment is alone in its cell on a clean face, where a film that grows is crowded and rough. Energies are electronic, with no zero-point energy unless they say so. The slab is Mo18Si42, with its lowest 27 atoms held, in a cell of 1.07 nm² by 22.5 Å, with a dipole correction. Its k-mesh is 2×2 shifted for structures and 3×3 for energies, which are extrapolated from a Gaussian smearing of 0.2 eV. Each energy had a search for lower electronic states. rev-vdW-DF2's also tested for a magnet, and the other methods have spin only where it found one. Wavenumbers are with the slab held still, so by the reduced mass the stretch of a bond to one of its atoms is too low, by up to about half where that atom is much the lighter. Reactants and products are each at their lowest found, and apart, from runs that aren't among those timed here. Atoms count as bonded within 1.22 times the sum of their covalent radii plus 0.1 Å, and hollows of different stacking aren't told apart.", "search": "The learned potential PET-MAD began 18 scans and 40 guesses with the bonds half made, and refined the lowest, which it also tried at 24 other places. Another learned potential climbed from 32 copies of the lowest tops. DFT tried 1 of the lowest paths, and a lower one may exist. Moves between sites and conformers are taken to be faster than the step. One calculator jumped between all these structures, which is the likely cause of any warning on its trajectory's energy.", "known_errors": ["Against 15 barriers of small molecules on Ru, Rh, Ir and NiAl, derived from measurements (three are those of functionals that match molecular beams, one of them RPBE), the mean absolute error was 0.41 eV (46% of the mean size) in rev-vdW-DF2, 0.50 (55%) in r²SCAN+rVV10, 0.35 (39%) in optB88-vdW and 0.16 (18%) in RPBE. On average rev-vdW-DF2 put the 7 from the gas 0.56 eV (77%) too low, the 5 splittings on the surface 0.29 eV (31%) too low and the 3 recombinations 0.28 eV (22%) too high. In rev-vdW-DF2, 29 differences between them of over 0.2 eV (0.87 on average) were 58% off, and 86% had the right sign. So rev-vdW-DF2 missed our pass mark (0.2 eV and 25%, with differences under 50% off and 85% right in sign). RPBE met it. Trends between faces are barely tested. No measured case had a halogen, a precursor or a large ligand, or was on Mo or a silicide.", "A random 162 steps were searched again on PET-MAD alone, about three times as hard and from another seed. In rev-vdW-DF2 its top was over 0.1 eV lower (about 14% of a typical barrier) in 24, and that much higher in 11. Only 10 of the lower ones were converged saddles that lead to the products, and those were at most 0.5 eV lower.", "As a test of the program alone, VASP made r²SCAN+rVV10 single points on the same structures for 1099 steps of smaller fragments without spin. Its barriers differed from our DFT code's by a mean 0.004 eV (0.6% of their mean size), and by at most 0.03."], "outcome": "The top is a saddle that was converged on DFT's forces, with a negative curvature along its mode. DFT relaxations from its two sides gave the structures before and after it. Those could stop at 0.05 eV/Å, so either may be a shelf and no true minimum.", "top_above_the_reactants_eV": {"rev-vdW-DF2": 0.32, "r²SCAN+rVV10": 0.38, "optB88-vdW": 0.3, "RPBE": 0.3, "range": "0.08 eV, 25% of their mean size (0.08 eV without RPBE)"}, "reaction_energy_eV": {"rev-vdW-DF2": -0.83, "r²SCAN+rVV10": -0.89, "optB88-vdW": -0.79, "RPBE": -0.71, "range": "0.18 eV, 22% of their mean size (0.10 eV without RPBE)", "signs": "agree"}, "rates": {"about": "By transition-state theory, at kT/h over the highest in free energy of the top and the two sides, with no tunnelling, diffusion or count of equivalent paths. Where two fragments meet, a constant is per site, and is to be multiplied by both coverages. The adsorbate's atoms vibrate harmonically on a rigid slab, with imaginary modes and those under 50 cm⁻¹ raised to that, which understates the entropy of what is loosely bound.", "°C": [200, 300, 400], "forward": {"rev-vdW-DF2_zero_point_change_to_the_top_eV": -0.02, "rev-vdW-DF2_prefactor_over_the_top_at_300_°C_per_s": "4.6e+12", "log10_rate_constant_per_s": {"rev-vdW-DF2": [9.4, 10.0, 10.4], "r²SCAN+rVV10": [8.8, 9.5, 10.0], "optB88-vdW": [9.6, 10.2, 10.5], "RPBE": [9.6, 10.2, 10.5], "range": [0.8, 0.7, 0.5], "range_without_RPBE": [0.8, 0.7, 0.5]}}, "backward": {"rev-vdW-DF2_zero_point_change_to_the_top_eV": -0.01, "rev-vdW-DF2_prefactor_over_the_top_at_300_°C_per_s": "6.3e+12", "log10_rate_constant_per_s": {"rev-vdW-DF2": [0.7, 2.8, 4.3], "r²SCAN+rVV10": [-0.6, 1.8, 3.4], "optB88-vdW": [1.2, 3.3, 4.7], "RPBE": [2.2, 4.0, 5.4], "range": [2.8, 2.2, 2.0], "range_without_RPBE": [1.8, 1.5, 1.3]}}}, "in_rev-vdW-DF2": {"apart": {"SiBr2I*": "Si to 1 Si; I to 1 Mo and 1 Si", "Br*": "Br to 1 Mo and 1 Si", "SiBrI*": "Si to 1 Mo and 1 Si; I to 1 Si"}, "along_the_path": {"before": {"eV_against_the_top_on_the_structures_mesh": -0.11, "parting_Br1–Si2_Å": 2.46, "bonded": "Br to 1 Mo and 1 Si; Si to 1 Si"}, "top": {"eV_against_the_top_on_the_structures_mesh": 0.0, "parting_Br1–Si2_Å": 2.89, "bonded": "Br to 1 Mo and 1 Si; Si to 1 Si"}, "after": {"eV_against_the_top_on_the_structures_mesh": -0.61, "parting_Br1–Si2_Å": 4.04, "bonded": "Br to 1 Mo and 1 Si; Si to 2 Si"}}, "at_the_top": {"bonds_to_the_slab_Å": {"Br1–Si(s)": [2.52], "Br1–Mo(s)": [2.8], "Si2–Si(s)": [2.34]}, "own_bonds_Å": {"Br1–Si2": 2.89, "Si2–Br3": 2.24, "Si2–I4": 2.47}, "bader_charge_e": -0.54, "bader_charges_e": {"Br1": -0.5, "Si2": 0.96, "Br3": -0.6, "I4": -0.39}, "work_function_eV": {"clean": 5.07, "with_it": 4.8}, "d_band_centre_of_the_bonded_atoms_when_clean_eV": -0.1, "largest_move_of_a_slab_atom_Å": 0.92, "wavenumbers_cm-1": "109i 26 27 40 57 76 88 100 125 139 364 428", "structure_Å": "Br1 0.00 0.00 1.32; Si2 0.42 -2.84 1.65; Br3 2.30 -2.62 2.85; I4 -1.41 -3.36 3.22; Mo(s) 0.77 0.99 -1.18; Si(s) -2.19 -0.60 0.22; Si(s) -0.01 -3.14 -0.64"}}, "doubts": ["Some of these results are doubtful; see the notes after them."], "notes_on_the_results": {"doubts": ["SiBr2I* moves an atom of the slab by 1.08 Å, so it doesn't simply lie on the face as that was cut.", "Br* moves an atom of the slab by 0.8 Å, so it doesn't simply lie on the face as that was cut.", "SiBrI* moves an atom of the slab by 0.87 Å, so it doesn't simply lie on the face as that was cut.", "The top moves an atom of the slab by 0.92 Å, so it doesn't simply lie on the face as that was cut."]}, "run_times": ["a search for a fragment's poses with the learned potential PET-MAD (64 atoms): 207 s on 16 vCPUs (AMD EPYC).", "a search for a step's saddles with the learned potential PET-MAD (64 atoms): 490 s on 16 vCPUs (AMD EPYC).", "rev-vdW-DF2 search for a saddle and its ends in our DFT code, with the learned potential PET-MAD choosing the steps (64 atoms): 377 s on 16 vCPUs (Intel Xeon).", "rev-vdW-DF2 relaxation of a slab in our DFT code (60 atoms): 35 s on 16 vCPUs (Intel Xeon).", "rev-vdW-DF2 single point on a slab in our DFT code, with a search for lower electronic states, 3 runs (60 to 64 atoms): 17 to 202 s each on 16 vCPUs (AMD EPYC).", "r²SCAN+rVV10 single point on a slab in our DFT code, with a search for lower electronic states, 2 runs (60 to 64 atoms): 61 to 252 s each on 16 vCPUs (AMD EPYC, Intel Xeon).", "optB88-vdW single point on a slab in our DFT code, with a search for lower electronic states, 2 runs (60 to 64 atoms): 80 to 101 s each on 16 vCPUs (Intel Xeon).", "RPBE single point on a slab in our DFT code, with a search for lower electronic states, 2 runs (60 to 64 atoms): 34 to 49 s each on 16 vCPUs (Intel Xeon).", "searches for saddles and their ends with a learned potential, and not DFT (64 atoms): 15 s on one shared H100.", "rev-vdW-DF2 force constants of an adsorbate by finite differences in our DFT code (64 atoms): 178 s on 16 vCPUs (AMD EPYC)."]}